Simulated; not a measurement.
{"property": "migration barrier of a dopant or an impurity", "host": "ZnS", "host_structure": "zinc-blende", "guest": "Mo", "defect": "interstitial Mo", "charge": 3, "unpaired_electrons": 3, "choice_of_charge": "A rough first look in r²SCAN tried the charges +4, +3, +2, +1 and 0. This one was taken as the lowest of those over part of the gap. It needn't be the stable one at a given Fermi level.", "definition": "The highest point of the lowest path that was found on which the guest can travel without end in at least one direction, counted from the defect's lowest form (a form is a relaxed local minimum), at a fixed charge and spin. As for diffusion in equilibrium, the path needn't pass through that form, though a guest that starts there has to get out of it first. The guest may take a host atom's site while that atom stays beside it (within 3.3 Å for the lowest form, unless the path has a lower one, and about 4.7 Å on the way, or 0.3 Å more in the larger cell). It leaves out the energy to form the defect, and any trapping at others.", "method": "Plane-wave PAW DFT in our DFT code, on the host's r²SCAN lattice, with the supercell fixed and all atoms free. Forms were relaxed from many starts and joined by climbing-image elastic bands, in r²SCAN at 420 eV, in 64 sites with 2×2×2 k-points. The search then went on from its low forms and hops in 216 sites with one mean-value k-point. In all it took 156 relaxations and 90 bands in r²SCAN. r²SCAN's barrier is from single points on the deciding structures, at 520 eV with 2×2×2 k-points. HSE06's adds to each of those the change from r²SCAN to HSE06 in the 64-site cell, where both relaxed the forms and the bands. HSE06 had no search of its own. The number of unpaired electrons was held, and a path on which it changes could be lower. A charged cell has a uniform background, and no correction, which would nearly cancel in a barrier. There is no zero-point, thermal, spin–orbit or added dispersion term.", "known_errors": "Against measured barriers of interstitials, r²SCAN missed 13 in covalent semiconductors, mostly silicon, by 0.11 eV on average (at worst 0.75 too low); 5 of H, Li and He in TiO₂, SnO₂ and In₂O₃ by 0.42 eV on average (at worst 1.15 too low); and 10 loosely measured ones, most in nitrides, by 0.43 eV on average (at worst 1.15 too low). HSE06 did about as well. None was of a halogen or in HfO₂, ZrO₂ or Al₂O₃, and a measured barrier can include trapping or be along a harder direction. The search can miss a lower form or path. A second one, with other random starts and twice the effort, moved 3 of 97 barriers by over 0.1 eV. VASP, on the same structures, came within 0.02 eV of 18 r²SCAN barriers of closed-shell defects in hosts with a gap, on average, and 0.11 at worst.", "migration_barrier_eV": {"r2SCAN": 1.27, "HSE06": 1.41}, "r2SCAN_barrier_is_for_travel": "in all three dimensions", "directions": {"about": "These are r²SCAN's as relaxed, and those by extent count from form A. Directions and planes are in the conventional cell, and stand for their equivalents, which together may span more dimensions than one path does. All but the lowest had a lighter search, and so are upper bounds.", "r2SCAN_barriers_by_extent_of_travel_eV": {"in all three dimensions": 1.26}}, "path": {"about": "Structures and energies here are r²SCAN's as relaxed, before the final single points, and energies count from form A. A letter stands for all of a form's copies by symmetry, and a hop may be taken either way. Up to five of the lowest forms are listed, with those on the path. Other atoms than those named may lie well off their sites.", "forms": {"A": {"r2SCAN_energy_eV": 0.0, "is": "Mo between the sites. Nearest to the guest are 6 S at 2.59 Å and 4 Zn at 2.70 Å."}, "B": {"r2SCAN_energy_eV": 0.66, "is": "Mo between the sites, with a displaced Zn atom 3.9 Å from it. Nearest to the guest are 3 S at 2.47 to 2.50 Å, 3 S at 2.72 to 2.73 Å and 3 Zn at 2.78 to 2.81 Å."}, "C": {"r2SCAN_energy_eV": 0.77, "is": "Mo on a site of Zn, with a displaced Zn atom 3.0 Å from it. Nearest to the guest are 4 S at 2.37 to 2.42 Å."}, "D": {"r2SCAN_energy_eV": 0.99, "is": "Mo on a site of Zn, with a displaced Zn atom 2.8 Å from it. Nearest to the guest are 4 S at 2.36 to 2.41 Å and 1 Zn at 2.76 Å."}, "E": {"r2SCAN_energy_eV": 1.1, "is": "Mo between the sites. Nearest to the guest are 4 S at 2.29 to 2.39 Å."}}, "hops": [{"hop": 1, "between": ["A", "B"], "largest_moves": "Zn by 2.1 Å", "r2SCAN_energies_along_it_eV": [0.0, 0.09, 0.33, 0.6, 0.71, 0.66]}, {"hop": 2, "between": ["C", "B"], "largest_moves": "Mo by 1.9 Å", "r2SCAN_energies_along_it_eV": [0.77, 0.89, 1.1, 1.26, 0.92, 0.66], "is_the_highest": true, "its_moments_or_occupations_change_on_the_way": true}], "a_sequence_of_hops_that_repeats": [1, 2, 2, 1], "at_the_highest_saddle": "Nearest to the guest are 3 S at 2.32 to 2.37 Å."}, "other_spins_with_energies_over_this_lowest_form": [{"unpaired_electrons": 1, "lowest_form_eV": {"r2SCAN_in_the_smaller_cell": 0.58}, "top_of_its_path_eV": {"r2SCAN_in_the_smaller_cell": 1.79}}], "r2SCAN_as_relaxed_by_sites_in_the_supercell_eV": {"64": 1.33, "216": 1.25, "64, for the larger cell's form and saddle": 1.33}, "structures": {"about": "The cells are the host's r²SCAN ones. The atoms are those within 4.5 Å of the guest, in Å from it, as r²SCAN relaxed them. The saddle needn't lie beside the lowest form.", "space_group": "F-43m (216)", "conventional_cell_ang": [[5.389, 0.0, 0.0], [0.0, 5.389, 0.0], [0.0, 0.0, 5.389]], "supercell_ang": [[0.0, -16.167, 0.0], [-16.167, 0.0, 0.0], [0.0, 0.0, -16.167]], "lowest_form": ["Mo 0.00 0.00 0.00", "S 0.00 0.00 -2.59", "S -2.59 0.00 0.00", "S 0.00 -2.59 0.00", "S 0.00 2.59 0.00", "S 2.59 0.00 0.00", "S 0.00 0.00 2.59", "Zn 1.56 -1.56 -1.56", "Zn 1.56 1.56 1.56", "Zn -1.56 -1.56 1.56", "Zn -1.56 1.56 -1.56"], "highest_saddle": ["Mo 0.00 0.00 0.00", "S -2.04 -0.79 0.79", "S 0.79 -0.79 -2.04", "S 0.83 2.06 0.83", "Zn -0.63 -2.19 2.16", "Zn 2.16 -2.19 -0.63", "Zn 2.28 0.46 2.28", "Zn -0.62 3.14 -0.62", "S -1.99 1.97 -2.00", "S 0.72 -3.42 0.72", "S 0.70 -0.74 3.43", "S 3.43 -0.74 0.70", "Zn -3.41 0.68 2.13", "Zn 2.13 0.68 -3.41", "Zn -3.40 -2.15 -0.70", "Zn -0.70 -2.15 -3.40", "Zn -0.73 3.44 2.33", "Zn 2.33 3.44 -0.73", "S -1.97 -3.44 -1.98", "S -2.00 1.95 3.46", "S 3.46 1.95 -2.00"]}, "warnings_in_any_run_including_those_set_aside": {"cutoff_below_recommended": "The cutoff of 420 eV is below the recommended 500 eV.", "changed_orbitals": "An atom's p, d or f electrons moved to other orbitals or atoms between two SCF runs.", "neb_electronic_states": "The barrier may be based on energies from two different electronic states.", "neb_end_point": "The first end point is at least 0.707 eV higher than another geometry on the same side of the energy maximum, so the barrier from this end point is underestimated.", "changed_spin": "The magnetic moment of an atom or the cell changed by 0.3 Bohr magnetons between two SCF runs."}, "run_times": ["a first look at one charge, with several r²SCAN relaxations side by side, in our DFT code (65 atoms): 2,469 s on 16 vCPUs (AMD EPYC).", "a stretch of the search, which is many r²SCAN relaxations and elastic bands, in our DFT code, 17 runs (65 atoms): 1,323 to 9,492 s each on 16 vCPUs (AMD EPYC, Intel Xeon).", "r²SCAN single point, in our DFT code, 6 runs (65 atoms): 35 to 312 s each on 16 vCPUs (AMD EPYC, Intel Xeon).", "a stretch of the search, which is many r²SCAN relaxations and elastic bands, in our DFT code (217 atoms): 3,933 s on 32 vCPUs (AMD EPYC).", "r²SCAN single point, at the higher cutoff and on the finer mesh, in our DFT code, 2 runs (217 atoms): 841 to 842 s each on 16 vCPUs (AMD EPYC).", "relaxations in r²SCAN and then in HSE06, in our DFT code (65 atoms): 452 s on 16 vCPUs (AMD EPYC).", "elastic bands in r²SCAN and then in HSE06, with their ends' relaxations, in our DFT code (65 atoms): 1,570 s on 16 vCPUs (AMD EPYC).", "elastic bands in r²SCAN and then in HSE06, with their ends' relaxations, in our DFT code (65 atoms): 1,096 s on 32 vCPUs (AMD EPYC).", "HSE06 single point, in our DFT code (65 atoms): 270 s on 16 vCPUs (AMD EPYC)."]}